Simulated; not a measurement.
{"formula": "Ca2Fe(BO3)2", "space_group": "C2/m", "property": "band gap", "method": {"name": "HSE06, without phonons or spin–orbit coupling", "program": "dft", "known_error": "In our tests on 44 magnetic insulators of 3d metals, HSE06 missed the measured gap, mostly an edge of absorption, by 0.7 eV on average, and was usually too wide."}, "notes": ["Whether the gap is direct is judged in the zone of the magnetic cell, which is twice as large as the crystal's primitive cell and folds its bands.", "Excitations within a partly filled d shell can absorb light far below this gap.", "The remaining notes are on the crystal's structure and ground state.", "r²SCAN+U can choose the wrong magnetic order, or give one to a crystal that really has none."], "caution": "The crystal's structure or ground state is in some doubt; see the notes after the results.", "structure": {"cell": {"a": 8.726, "b": 5.104, "c": 5.86, "beta": 116.88}, "sites": [["Ca", "4i", 0.2019, 0, 0.6833], ["Fe", "2a", 0, 0, 0], ["B", "4i", 0.4535, 0, 0.2429], ["O", "4i", 0.2797, 0, 0.1375], ["O", "8j", 0.0474, 0.2691, 0.294]], "relaxed_in": "r²SCAN+U (U = 2.5 eV on Fe)", "starting_structure": "a guess, made by putting other elements into a known structure and scaling its cell"}, "values": {"band_gap_eV": 3.79, "gap_type": "indirect, but nearly direct", "least_direct_gap_eV": 3.8, "sizes_of_the_largest_moments_within_atomic_spheres_μB": {"Fe": 3.48}}, "ground_state": {"method": "r²SCAN+U", "program": "dft", "energy_above_hull_meV_per_atom": 29, "band_gap_eV": 3.18, "magnetic_order": "antiferromagnetic"}, "notes_on_the_results": {"notes": ["The remaining notes are on the crystal's structure and ground state.", "The lowest calculated mixture of competing phases rests on the fitted energy of Fe, with which that metal's compounds are usually off by 0.1 eV for each of its atoms, and seldom by over 0.3. Alloys and other metal-rich compounds of Fe are left out in r²SCAN+U, and one of them might lower the mixture."]}, "run_times": {"this_property": ["HSE06 single point with band energies (22 atoms, 24 k-points, bands at 4 k-points, spin-polarised): 48 s on 16 vCPUs (AMD EPYC)."]}}